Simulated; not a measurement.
{"formula": "MgSn(BO3)2", "space_group": "R-3", "property": "phonon spectrum", "method": {"name": "harmonic phonons by finite displacements in r²SCAN", "program": "The DFT code for the forces and phonopy 4.13 for the interpolation, with our own scripts for the force constants and sums", "known_error": "In our tests of r²SCAN on insulators without moments, the highest optical frequency at Γ, without any longitudinal shift, was typically 1.3% from the measured one (91 crystals) and the entropy at 298 K 1.2% (62), with nine in ten within about 6 and 4%, but one soft polar mode was 30% too low."}, "notes": ["The force constants are from frozen waves at 8 distinct wavevectors, on a superlattice that is at least 14 Å across.", "The LO–TO splitting is from Born charges and ε∞ found by perturbation theory with r²SCAN.", "The optical frequencies at Γ are without the shift of the longitudinal modes.", "The sums over the modes are given whether or not the crystal survives to each temperature, and leave out anharmonicity and thermal expansion.", "An instability between the calculated wavevectors could be missed, as could a weak one to a uniform strain.", "The Debye temperature is that of a Debye spectrum with the same mean frequency, and can lie far from the usual one, which rests on the sound waves.", "The dispersion's lines are in the reciprocal axes of the conventional cell, and run from Γ up to the wave that doubles the primitive cell. A point with * is interpolated, which is least sure for the lowest branches, and can make a real mode imaginary. At ζ = 0 the longitudinal modes have their shift for that direction.", "Wavevectors q are in the reciprocal axes of the conventional cell.", "The values leave out spin–orbit coupling.", "The remaining notes are on the crystal's structure and ground state.", "The gap in r²SCAN is typically 20 to 30% too narrow, by our tests."], "values": {"has_imaginary_modes": false, "highest_frequency_cm-1": 1412, "optical_frequencies_at_gamma_cm-1": [218, 218, 243, 259, 259, 296, 296, 338, 344, 388, 388, 400, 400, 443, 476, 659, 659, 681, 681, 717, 746, 939, 950, 1246, 1246, 1247, 1247], "highest_longitudinal_frequency_at_gamma_cm-1": 1412, "frequencies_at_zone_boundary_cm-1": {"q = (0, 0, 3/2)": [101, 101, 164, 193, 193, 260, 260, 282, 303, 303, 319, 363, 392, 392, 397, 397, 470, 475, 666, 666, 673, 673, 777, 778, 945, 946, 1241, 1241, 1252, 1252], "q = (0, 1/2, 1)": [131, 149, 154, 224, 231, 254, 271, 277, 300, 301, 347, 359, 361, 401, 430, 437, 444, 450, 638, 644, 670, 675, 731, 740, 948, 951, 1247, 1280, 1299, 1359], "q = (1/2, 0, 1/2)": [133, 149, 190, 201, 232, 242, 279, 296, 300, 306, 326, 329, 393, 402, 403, 420, 445, 449, 638, 644, 676, 676, 733, 738, 948, 949, 1258, 1274, 1317, 1366]}, "dispersion_cm-1": {"(ζ, 0, 0)": {"ζ = 0": [0, 0, 0, 218, 236, 243, 259, 259, 296, 306, 338, 344, 388, 400, 400, 443, 476, 478, 659, 659, 681, 694, 717, 746, 939, 950, 1246, 1247, 1247, 1412], "ζ = 3/4": [110, 114, 150, 218, 249, 254, 269, 273, 293, 302, 333, 345, 385, 398, 414, 437, 440, 458, 647, 661, 669, 676, 745, 754, 945, 948, 1245, 1269, 1284, 1324], "ζ = 3/2": [131, 149, 154, 224, 231, 254, 271, 277, 300, 301, 347, 359, 361, 401, 430, 437, 444, 450, 638, 644, 670, 675, 731, 740, 948, 951, 1247, 1280, 1299, 1359]}, "(ζ, ζ, 0)": {"ζ = 0": [0, 0, 0, 218, 236, 243, 259, 259, 296, 306, 338, 344, 388, 400, 400, 443, 476, 478, 659, 659, 681, 694, 717, 746, 939, 950, 1246, 1247, 1247, 1412], "ζ = 1/3*": [140, 159, 161, 210, 232, 256, 279, 282, 307, 320, 326, 337, 384, 396, 404, 434, 441, 447, 645, 650, 662, 664, 734, 734, 949, 950, 1270, 1279, 1307, 1361], "ζ = 1/2": [131, 149, 154, 224, 231, 254, 271, 277, 300, 301, 347, 359, 361, 401, 430, 437, 444, 450, 638, 644, 670, 675, 731, 740, 948, 951, 1247, 1280, 1299, 1359]}, "(0, 0, ζ)": {"ζ = 0": [0, 0, 0, 218, 218, 259, 259, 296, 296, 298, 344, 367, 388, 388, 400, 400, 474, 476, 659, 659, 681, 681, 746, 803, 939, 952, 1246, 1246, 1247, 1247], "ζ = 3/4*": [64, 64, 108, 211, 211, 255, 255, 295, 303, 303, 330, 366, 388, 388, 401, 401, 472, 477, 661, 661, 678, 678, 755, 797, 940, 950, 1242, 1242, 1251, 1251], "ζ = 3/2": [101, 101, 164, 193, 193, 260, 260, 282, 303, 303, 319, 363, 392, 392, 397, 397, 470, 475, 666, 666, 673, 673, 777, 778, 945, 946, 1241, 1241, 1252, 1252]}}, "density_of_states": {"bin_width_cm-1": 100, "percent_of_modes": [1, 9, 19, 16, 15, 0, 13, 7, 0, 7, 0, 0, 9, 4, 0]}, "mean_frequency_cm-1": 555, "mean_frequency_by_element_cm-1": {"Mg": 306, "Sn": 209, "B": 909, "O": 536}, "debye_temperature_of_the_mean_frequency_K": 1065, "widest_gap_cm-1": 287, "branch_groups": [{"branches": 18, "range_cm-1": [0, 478], "kinetic_energy_percent": {"O": 59, "Mg": 16, "Sn": 16}}, {"branches": 4, "range_cm-1": [636, 694], "kinetic_energy_percent": {"O": 92}}, {"branches": 2, "range_cm-1": [717, 803], "kinetic_energy_percent": {"B": 66, "O": 33}}, {"branches": 2, "range_cm-1": [939, 952], "kinetic_energy_percent": {"O": 99}}, {"branches": 4, "range_cm-1": [1239, 1412], "kinetic_energy_percent": {"B": 74, "O": 26}}], "zero_point_energy_meV_per_atom": 103.2, "vibrational_free_energy_meV_per_atom": {"50 K": 103, "100 K": 103, "200 K": 98, "298 K": 87, "600 K": 26, "1000 K": -105}, "vibrational_entropy_J_per_K_mol_atoms": {"50 K": 0.4, "100 K": 2.1, "200 K": 7.5, "298 K": 12.7, "600 K": 25.5, "1000 K": 36.9}, "isochoric_heat_capacity_J_per_K_mol_atoms": {"50 K": 1.1, "100 K": 4.6, "200 K": 11.1, "298 K": 15.2, "600 K": 20.9, "1000 K": 23.2}, "isochoric_specific_heat_at_298_K_J_per_g_K": 0.582, "mean_on_site_force_constant_N_per_m": {"Mg": 146, "Sn": 429, "B": 630, "O": 353}, "rms_displacement_along_one_axis_at_298_K_Å": {"Mg": 0.071, "Sn": 0.055, "B": 0.065, "O": 0.071}, "rms_displacement_along_one_axis_at_0_K_Å": {"Mg": 0.05, "Sn": 0.03, "B": 0.05, "O": 0.052}, "rms_displacement_by_axis_at_298_K_Å": {"Mg": {"c": 0.072, "perpendicular to c": 0.07}, "Sn": {"c": 0.059, "perpendicular to c": 0.053}, "B": {"c": 0.072, "perpendicular to c": 0.061}, "O": {"c": 0.081, "perpendicular to c": 0.065}}}, "structure": {"cell": {"a": 4.715, "c": 14.937}, "sites": [["Mg", "3a", 0, 0, 0], ["Sn", "3b", 0, 0, 0.5], ["B", "6c", 0, 0, 0.248], ["O", "18f", 0.0024, 0.2932, 0.2485]], "relaxed_in": "r²SCAN", "starting_structure": "a calculated one from the Materials Project"}, "ground_state": {"method": "r²SCAN", "program": "dft", "energy_above_hull_meV_per_atom": 0, "magnetic_order": "none"}, "notes_on_the_results": {"notes": ["The zone's boundary is listed only where a wave doubles the cell. The softest mode there has 63% of its kinetic energy on Sn and 30% on O, and moves the atoms mostly perpendicular to c. Sn moves furthest."]}, "run_times": {"this_property": ["r²SCAN single point, 51 runs: from 7 s (10 atoms, 128 k-points) to 35 s (20 atoms, 64 k-points) on 4 vCPUs (AMD EPYC), summing to 17 min.", "r²SCAN single point, 60 runs (40 atoms, 32 k-points): 11 to 23 s each on 16 vCPUs, summing to 14 min.", "r²SCAN DFPT permittivity and Born charges with their ground state (10 atoms, 100 k-points, further k-points of its own for the field's response): 7 s on 16 vCPUs (AMD EPYC).", "phonopy, phonon spectrum and thermal properties from given force constants (10 atoms): 6 s on 4 vCPUs (AMD EPYC).", "phonopy, phonon density of states from given force constants (10 atoms): 4 s on 4 vCPUs (AMD EPYC).", "phonopy, phonon dispersion from given force constants (10 atoms): 2 s on 4 vCPUs (AMD EPYC).", "Together these used 5.0 vCPU-hours."]}}